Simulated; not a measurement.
{"formula": "Na2GaTiCl6", "space_group": "P1", "property": "effective masses", "method": {"name": "r²SCAN+U+rVV10 without spin–orbit coupling or phonons, as the bare bands' conductivity masses, averaged over each edge's carriers at 300 K", "program": "The DFT code and BoltzTraP2 26.3.1"}, "notes": ["A carrier's mass is the harmonic mean over directions.", "The distance to the next band is the least at one k-point, among the states within 0.1 eV of the edge.", "A density-of-states mass is that of one band with both spins which would hold as many carriers.", "The moments are held in their order, which a real crystal may have lost at 300 K. Another order, even of nearly the same energy, can halve or double a heavy mass.", "These masses can depend strongly on the U, and with the same U two codes differed by a quarter in one of our tests. Real carriers in such a crystal may hop as small polarons, which are left out.", "Coordinates of k are in the reciprocal axes of the conventional cell.", "The remaining notes are on the crystal's structure and ground state.", "In our tests on five chlorides and bromides, the gap in r²SCAN with a U was up to 1.5 eV too narrow.", "r²SCAN+U+rVV10 can choose the wrong magnetic order, or give one to a crystal that really has none.", "A U can give moments to a compound with one d electron that really has none, as it does the metal SrVO₃, and VO₂, whose ions really pair.", "With a U, an order of the d orbitals can distort a crystal far more than it really does."], "caution": "Some of these results are doubtful; see the notes after them.", "structure": {"cell": {"a": 6.77, "b": 6.792, "c": 7.338, "alpha": 90.21, "beta": 117.41, "gamma": 119.61}, "sites": [["Na", "1a", 0, 0, 0], ["Na", "1a", 0.0382, 0.522, 0.5559], ["Ga", "1a", 0.4266, 0.712, 0.1377], ["Ti", "1a", 0.3919, 0.1969, 0.5846], ["Cl", "1a", 0.2136, 0.3937, 0.3394], ["Cl", "1a", 0.2406, 0.2771, 0.8004], ["Cl", "1a", 0.5214, 0.1317, 0.3396], ["Cl", "1a", 0.5239, 0.9673, 0.7996], ["Cl", "1a", 0.8368, 0.5644, 0.7975], ["Cl", "1a", 0.9466, 0.8217, 0.3384]], "relaxed_in": "r²SCAN+U+rVV10 (U = 1.4 eV on Ti)", "starting_structure": "a calculated one from the Alexandria database"}, "values": {"electron_mass_mₑ": 6.2, "electron_masses_by_direction_mₑ": {"at 14° from c": 3.6, "at 16° from the normal to the ac plane": 8.4, "at 22° from the normal to the bc plane": 12}, "electron_density_of_states_mass_mₑ": 3.4, "effective_density_of_conduction_states_at_300_K_per_cm3": 1.5e+20, "conduction_bottom_at": "zone-boundary point k = (0.5, −0.5, 0)", "distance_to_the_next_conduction_band_of_its_spin_eV": 0.03, "distance_to_the_conduction_bottom_of_the_other_spin_eV": 0.62, "hole_mass_mₑ": 2.3, "hole_masses_by_direction_mₑ": {"at 23° from the normal to the bc plane": 1.4, "at 5° from [1−1−1]": 2.2, "at 17° from [01−1]": 5.6}, "hole_density_of_states_mass_mₑ": 1.6, "effective_density_of_valence_states_at_300_K_per_cm3": 5.1e+19, "valence_top_at": "zone-boundary point k = (0.5, 0, 0)", "distance_to_the_next_valence_band_of_its_spin_eV": 0.94, "distance_to_the_valence_top_of_the_other_spin_eV": 0.68}, "ground_state": {"method": "r²SCAN+U+rVV10", "program": "dft", "energy_above_hull_meV_per_atom": 72, "magnetic_order": "ferromagnetic", "kind_of_order_is_decided_in_this_method": false}, "notes_on_the_results": {"notes": ["The remaining notes are on the crystal's structure and ground state.", "The crystal's structure is within 0.1 Å of space group R3.", "The crystal's relaxation began in space group R3 with 10 atoms in the primitive cell, and didn't keep that symmetry.", "The magnetic order is undecided, since the lowest states are too close to rank with confidence.", "The gap depends on the order: in r²SCAN+U+rVV10 and on the same k-points, another state, with opposed spins and no net moment, has a gap that is 0.19 eV wider."], "on_the_method": {"known_error": "We have no test on magnets or on bands as narrow as its electrons', whose masses depend strongly on the functional and the U, and whose real carriers often hop as small polarons."}}, "run_times": {"this_property": ["r²SCAN+U+rVV10 single point with band energies, 5 runs (10 atoms, 180 k-points, spin-polarised): from 17 s (bands at 60 k-points) to 2.7 min (bands at 306 k-points) on 16 vCPUs, summing to 6.7 min.", "BoltzTraP2, band interpolation and Boltzmann transport (10 atoms, 3 bands, 438 irreducible k-points): 9 s on 4 vCPUs (AMD EPYC).", "Together these used 1.8 vCPU-hours."]}}